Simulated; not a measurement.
{"formula": "Rb2NaAl6F21", "space_group": "C2", "property": "Raman spectrum", "method": {"name": "harmonic modes at Γ, from force constants, Born charges and Raman tensors by perturbation theory in r²SCAN, with Placzek's formula for a powder's areas at 532 nm and 300 K, off resonance", "program": "The DFT code, with our own scripts for the modes, their symmetries and their areas", "known_error": "In our tests on 40 insulators, half of 110 measured Raman lines were met within 1.4%, and nine in ten within 7%; the line of largest area was the one that is measured strongest in 8 of 10 crystals (whose spectra we took from memory), and no efficiency was set against a measured one."}, "notes": ["Strongest means of largest area. Widths aren't calculated, and a narrow line may stand taller.", "A mode whose frequency is imaginary or zero has no Raman strength.", "Only a few kinds of bond are examined in naming a mode's motion, so it may also stretch others.", "A negative frequency is an imaginary one.", "Stability away from Γ wasn't calculated.", "The remaining notes are on the crystal's structure and ground state.", "The gap of a halide in r²SCAN is typically 25 to 35% too narrow, by our tests."], "caution": "Some of these results are doubtful; see the notes after them.", "structure": {"cell": {"a": 12.044, "b": 6.975, "c": 10.149, "beta": 113.2}, "sites": [["Rb", "4c", 0.1368, 0, 0.9067], ["Na", "2a", 0, 0.4787, 0], ["Al", "4c", 0.0635, 0.4651, 0.6909], ["Al", "4c", 0.1867, 0.2154, 0.31], ["Al", "4c", 0.1867, 0.716, 0.307], ["F", "2b", 0, 0.5127, 0.5], ["F", "4c", 0.0347, 0.6489, 0.2861], ["F", "4c", 0.0526, 0.2839, 0.3397], ["F", "4c", 0.1075, 0.2239, 0.1252], ["F", "4c", 0.1231, 0.4222, 0.8757], ["F", "4c", 0.1402, 0.717, 0.12], ["F", "4c", 0.1454, 0.9647, 0.3118], ["F", "4c", 0.1603, 0.2833, 0.6641], ["F", "4c", 0.1754, 0.6495, 0.712], ["F", "4c", 0.2308, 0.4656, 0.3133], ["F", "4c", 0.2305, 0.7045, 0.4989]], "relaxed_in": "r²SCAN", "starting_structure": "a measured one from the Crystallography Open Database"}, "values": {"lines_allowed_by_symmetry": 87, "strongest_line_cm-1": 445, "strongest_line_percent_of_area": 22, "strongest_line_efficiency_1e-9_per_cm_per_sr": 3.1, "total_efficiency_1e-9_per_cm_per_sr": 14, "lines": [{"frequency_cm-1": -26, "symmetry": "B", "area_percent_of_strongest": null, "kinetic_energy_and_motion": "F 84%"}, {"frequency_cm-1": 56, "symmetry": "A", "area_percent_of_strongest": 24, "kinetic_energy_and_motion": "Rb 90%"}, {"frequency_cm-1": 58, "symmetry": "B", "area_percent_of_strongest": 9, "kinetic_energy_and_motion": "Rb 64%, F 29%"}, {"frequency_cm-1": 62, "symmetry": "A", "area_percent_of_strongest": 8, "kinetic_energy_and_motion": "Rb 77%, F 20%"}, {"frequency_cm-1": 71, "symmetry": "B", "area_percent_of_strongest": 6, "kinetic_energy_and_motion": "Rb 82%, F 15%"}, {"frequency_cm-1": 72, "symmetry": "A", "area_percent_of_strongest": 5, "kinetic_energy_and_motion": "Rb 87%"}, {"frequency_cm-1": 76, "symmetry": "B", "area_percent_of_strongest": 1, "kinetic_energy_and_motion": "Rb 65%, F 27%"}, {"frequency_cm-1": 83, "symmetry": "A", "area_percent_of_strongest": 39, "kinetic_energy_and_motion": "F 82%"}, {"frequency_cm-1": 90, "symmetry": "A", "area_percent_of_strongest": 17, "kinetic_energy_and_motion": "F 73%, Al 20%"}, {"frequency_cm-1": 92, "symmetry": "B", "area_percent_of_strongest": 12, "kinetic_energy_and_motion": "F 68%, Rb 16%"}, {"frequency_cm-1": 100, "symmetry": "B", "area_percent_of_strongest": 8, "kinetic_energy_and_motion": "F 80%"}, {"frequency_cm-1": 145, "symmetry": "A", "area_percent_of_strongest": 3, "kinetic_energy_and_motion": "F 82%, Al 16%"}, {"frequency_cm-1": 148, "symmetry": "A", "area_percent_of_strongest": 6, "kinetic_energy_and_motion": "F 85%"}, {"frequency_cm-1": 153, "symmetry": "B", "area_percent_of_strongest": 3, "kinetic_energy_and_motion": "F 80%"}, {"frequency_cm-1": 159, "symmetry": "B", "area_percent_of_strongest": "<1", "kinetic_energy_and_motion": "F 78%"}, {"frequency_cm-1": 166, "symmetry": "B", "area_percent_of_strongest": "<1", "kinetic_energy_and_motion": "F 55%, Na 35%"}, {"frequency_cm-1": 168, "symmetry": "A", "area_percent_of_strongest": "<1", "kinetic_energy_and_motion": "F 50%, Na 38%"}, {"frequency_cm-1": 170, "symmetry": "A", "area_percent_of_strongest": 12, "kinetic_energy_and_motion": "F 93%"}, {"frequency_cm-1": 183, "symmetry": "B", "area_percent_of_strongest": "<1", "kinetic_energy_and_motion": "F 77%, Al 19%"}, {"frequency_cm-1": 183, "symmetry": "A", "area_percent_of_strongest": 3, "kinetic_energy_and_motion": "F 77%, Al 17%"}, {"frequency_cm-1": 186, "symmetry": "B", "area_percent_of_strongest": "<1", "kinetic_energy_and_motion": "Na 67%, F 31%"}, {"frequency_cm-1": 213, "symmetry": "A", "area_percent_of_strongest": 8, "kinetic_energy_and_motion": "F 91%"}, {"frequency_cm-1": 213, "symmetry": "B", "area_percent_of_strongest": 4, "kinetic_energy_and_motion": "F 79%"}, {"frequency_cm-1": 216, "symmetry": "A", "area_percent_of_strongest": 27, "kinetic_energy_and_motion": "F 83%"}, {"frequency_cm-1": 219, "symmetry": "B", "area_percent_of_strongest": 4, "kinetic_energy_and_motion": "F 87%"}, {"frequency_cm-1": 220, "symmetry": "A", "area_percent_of_strongest": "<1", "kinetic_energy_and_motion": "F 84%"}, {"frequency_cm-1": 222, "symmetry": "A", "area_percent_of_strongest": 4, "kinetic_energy_and_motion": "F 91%"}, {"frequency_cm-1": 228, "symmetry": "B", "area_percent_of_strongest": "<1", "kinetic_energy_and_motion": "F 94%"}, {"frequency_cm-1": 229, "symmetry": "A", "area_percent_of_strongest": "<1", "kinetic_energy_and_motion": "F 97%"}, {"frequency_cm-1": 234, "symmetry": "B", "area_percent_of_strongest": "<1", "kinetic_energy_and_motion": "F 90%"}, {"frequency_cm-1": 234, "symmetry": "B", "area_percent_of_strongest": "<1", "kinetic_energy_and_motion": "F 97%"}, {"frequency_cm-1": 234, "symmetry": "A", "area_percent_of_strongest": "<1", "kinetic_energy_and_motion": "F 84%"}, {"frequency_cm-1": 241, "symmetry": "B", "area_percent_of_strongest": "<1", "kinetic_energy_and_motion": "F 83%"}, {"frequency_cm-1": 250, "symmetry": "B", "area_percent_of_strongest": "<1", "kinetic_energy_and_motion": "F 89%"}, {"frequency_cm-1": 258, "symmetry": "A", "area_percent_of_strongest": 4, "kinetic_energy_and_motion": "F 92%"}, {"frequency_cm-1": 260, "symmetry": "A", "area_percent_of_strongest": 5, "kinetic_energy_and_motion": "F 88%"}, {"frequency_cm-1": 267, "symmetry": "B", "area_percent_of_strongest": "<1", "kinetic_energy_and_motion": "F 95%"}, {"frequency_cm-1": 273, "symmetry": "A", "area_percent_of_strongest": 5, "kinetic_energy_and_motion": "F 94%"}, {"frequency_cm-1": 299, "symmetry": "B", "area_percent_of_strongest": "<1", "kinetic_energy_and_motion": "Al 62%, F 37%"}, {"frequency_cm-1": 303, "symmetry": "A", "area_percent_of_strongest": "<1", "kinetic_energy_and_motion": "F 84%"}, {"frequency_cm-1": 307, "symmetry": "A", "area_percent_of_strongest": 6, "kinetic_energy_and_motion": "F 58%, Al 41%"}, {"frequency_cm-1": 307, "symmetry": "B", "area_percent_of_strongest": 4, "kinetic_energy_and_motion": "F 56%, Al 44%"}, {"frequency_cm-1": 317, "symmetry": "B", "area_percent_of_strongest": "<1", "kinetic_energy_and_motion": "F 70%, Al 27%"}, {"frequency_cm-1": 322, "symmetry": "A", "area_percent_of_strongest": "<1", "kinetic_energy_and_motion": "F 53%, Al 47%"}, {"frequency_cm-1": 328, "symmetry": "B", "area_percent_of_strongest": "<1", "kinetic_energy_and_motion": "F 58%, Al 42%"}, {"frequency_cm-1": 328, "symmetry": "A", "area_percent_of_strongest": "<1", "kinetic_energy_and_motion": "F 87%"}, {"frequency_cm-1": 329, "symmetry": "A", "area_percent_of_strongest": "<1", "kinetic_energy_and_motion": "F 61%, Al 39%"}, {"frequency_cm-1": 334, "symmetry": "B", "area_percent_of_strongest": "<1", "kinetic_energy_and_motion": "F 93%"}, {"frequency_cm-1": 334, "symmetry": "A", "area_percent_of_strongest": "<1", "kinetic_energy_and_motion": "F 80%, Al 16%"}, {"frequency_cm-1": 348, "symmetry": "B", "area_percent_of_strongest": "<1", "kinetic_energy_and_motion": "F 90%"}, {"frequency_cm-1": 364, "symmetry": "B", "area_percent_of_strongest": "<1", "kinetic_energy_and_motion": "F 100%"}, {"frequency_cm-1": 364, "symmetry": "A", "area_percent_of_strongest": "<1", "kinetic_energy_and_motion": "F 98%"}, {"frequency_cm-1": 366, "symmetry": "A", "area_percent_of_strongest": 7, "kinetic_energy_and_motion": "F 98%"}, {"frequency_cm-1": 372, "symmetry": "B", "area_percent_of_strongest": "<1", "kinetic_energy_and_motion": "F 98%"}, {"frequency_cm-1": 377, "symmetry": "A", "area_percent_of_strongest": "<1", "kinetic_energy_and_motion": "F 74%, Al 26%"}, {"frequency_cm-1": 378, "symmetry": "B", "area_percent_of_strongest": "<1", "kinetic_energy_and_motion": "F 96%"}, {"frequency_cm-1": 387, "symmetry": "A", "area_percent_of_strongest": 57, "kinetic_energy_and_motion": "F 100%"}, {"frequency_cm-1": 388, "symmetry": "B", "area_percent_of_strongest": 1, "kinetic_energy_and_motion": "F 82%, Al 18%"}, {"frequency_cm-1": 402, "symmetry": "B", "area_percent_of_strongest": "<1", "kinetic_energy_and_motion": "F 73%, Al 24%"}, {"frequency_cm-1": 445, "symmetry": "A", "area_percent_of_strongest": 100, "kinetic_energy_and_motion": "F 83%, Al 17%"}, {"frequency_cm-1": 459, "symmetry": "A", "area_percent_of_strongest": "<1", "kinetic_energy_and_motion": "F 100%; stretches Al–F"}, {"frequency_cm-1": 460, "symmetry": "B", "area_percent_of_strongest": "<1", "kinetic_energy_and_motion": "F 100%; stretches Al–F"}, {"frequency_cm-1": 480, "symmetry": "B", "area_percent_of_strongest": "<1", "kinetic_energy_and_motion": "F 98%; stretches Al–F"}, {"frequency_cm-1": 487, "symmetry": "A", "area_percent_of_strongest": 1, "kinetic_energy_and_motion": "F 97%; stretches Al–F"}, {"frequency_cm-1": 565, "symmetry": "A", "area_percent_of_strongest": "<1", "kinetic_energy_and_motion": "Al 82%, F 18%; stretches Al–F"}, {"frequency_cm-1": 565, "symmetry": "B", "area_percent_of_strongest": "<1", "kinetic_energy_and_motion": "Al 76%, F 24%; stretches Al–F"}, {"frequency_cm-1": 573, "symmetry": "A", "area_percent_of_strongest": "<1", "kinetic_energy_and_motion": "Al 96%; stretches Al–F"}, {"frequency_cm-1": 579, "symmetry": "B", "area_percent_of_strongest": "<1", "kinetic_energy_and_motion": "Al 68%, F 32%; stretches Al–F"}, {"frequency_cm-1": 582, "symmetry": "B", "area_percent_of_strongest": "<1", "kinetic_energy_and_motion": "F 76%, Al 24%; stretches Al–F"}, {"frequency_cm-1": 584, "symmetry": "A", "area_percent_of_strongest": "<1", "kinetic_energy_and_motion": "Al 71%, F 29%; stretches Al–F"}, {"frequency_cm-1": 591, "symmetry": "B", "area_percent_of_strongest": "<1", "kinetic_energy_and_motion": "Al 83%, F 17%; stretches Al–F"}, {"frequency_cm-1": 594, "symmetry": "A", "area_percent_of_strongest": "<1", "kinetic_energy_and_motion": "F 73%, Al 27%; stretches Al–F"}, {"frequency_cm-1": 597, "symmetry": "B", "area_percent_of_strongest": "<1", "kinetic_energy_and_motion": "F 69%, Al 31%; stretches Al–F"}, {"frequency_cm-1": 608, "symmetry": "B", "area_percent_of_strongest": 1, "kinetic_energy_and_motion": "F 66%, Al 34%; stretches Al–F"}, {"frequency_cm-1": 608, "symmetry": "A", "area_percent_of_strongest": 1, "kinetic_energy_and_motion": "F 68%, Al 32%; stretches Al–F"}, {"frequency_cm-1": 616, "symmetry": "B", "area_percent_of_strongest": "<1", "kinetic_energy_and_motion": "F 64%, Al 36%; stretches Al–F"}, {"frequency_cm-1": 616, "symmetry": "A", "area_percent_of_strongest": "<1", "kinetic_energy_and_motion": "F 63%, Al 37%; stretches Al–F"}, {"frequency_cm-1": 630, "symmetry": "B", "area_percent_of_strongest": "<1", "kinetic_energy_and_motion": "F 79%, Al 21%; stretches Al–F"}, {"frequency_cm-1": 634, "symmetry": "A", "area_percent_of_strongest": "<1", "kinetic_energy_and_motion": "F 80%, Al 20%; stretches Al–F"}, {"frequency_cm-1": 636, "symmetry": "B", "area_percent_of_strongest": "<1", "kinetic_energy_and_motion": "F 80%, Al 20%; stretches Al–F"}, {"frequency_cm-1": 639, "symmetry": "A", "area_percent_of_strongest": "<1", "kinetic_energy_and_motion": "F 80%, Al 20%; stretches Al–F"}, {"frequency_cm-1": 673, "symmetry": "B", "area_percent_of_strongest": "<1", "kinetic_energy_and_motion": "F 63%, Al 37%; stretches Al–F"}, {"frequency_cm-1": 674, "symmetry": "A", "area_percent_of_strongest": "<1", "kinetic_energy_and_motion": "F 65%, Al 35%; stretches Al–F"}, {"frequency_cm-1": 679, "symmetry": "B", "area_percent_of_strongest": "<1", "kinetic_energy_and_motion": "F 74%, Al 26%; stretches Al–F"}, {"frequency_cm-1": 694, "symmetry": "A", "area_percent_of_strongest": 2, "kinetic_energy_and_motion": "F 72%, Al 28%; stretches Al–F"}, {"frequency_cm-1": 697, "symmetry": "B", "area_percent_of_strongest": "<1", "kinetic_energy_and_motion": "F 61%, Al 39%; stretches Al–F"}, {"frequency_cm-1": 743, "symmetry": "A", "area_percent_of_strongest": 39, "kinetic_energy_and_motion": "Al 62%, F 38%; stretches Al–F"}], "optical_modes_by_where_symmetry_allows_them": {"Raman and infrared": "43A + 44B"}, "mean_electronic_permittivity": 1.87}, "ground_state": {"method": "r²SCAN", "program": "dft", "energy_above_hull_meV_per_atom": 1, "magnetic_order": "none"}, "notes_on_the_results": {"notes": ["In the vibration at 445 cm⁻¹, with the largest move of an atom taken as 0.1 Å, the first-order changes of length include −0.01 to +0.06 Å for Al–F (1.74 to 1.82 Å long, and changing most at 1.81), −0.06 to −0.04 Å for Na–F (2.27 to 2.34 Å long, and changing most at 2.27) and −0.07 to +0.04 Å for Rb–F (2.85 to 3.30 Å long, and changing most at 2.92).", "For the three strongest lines, the sites with at least 15% of the kinetic energy are: F6 (18%) and F5 (15%) in the A line at 445 cm⁻¹; F9 (18%), F2 (18%) and F3 (16%) in the A line at 387 cm⁻¹; none in the A line at 83 cm⁻¹. An element's sites are numbered in the structure's order.", "The lowest frequency is too near zero to tell whether the crystal would distort, since for such a vibration a real one under 28 cm⁻¹ can't be told from an imaginary one.", "Polar modes are given at their transverse frequencies, with only the Raman area that is scattered within about 15 cm⁻¹ of those. Their longitudinal and oblique waves scatter at other frequencies, up to 795 cm⁻¹, and are left out of the lines, the total and the shares."]}, "run_times": {"this_property": ["r²SCAN DFPT Γ-point phonons, permittivity and Born charges with their ground state (30 atoms, 24 k-points, further k-points of its own for the field's response): 72 s on 16 vCPUs (AMD EPYC).", "r²SCAN DFPT Raman tensors and χ⁽²⁾ with their ground state (30 atoms, 18 k-points, further k-points of its own for the field's response): 26 s on 16 vCPUs (AMD EPYC).", "Together these used 26 vCPU-minutes."]}}